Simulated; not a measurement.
{"formula": "Ti3SiC2", "space_group": "P6_3/mmc", "property": "relaxed structure and ground state", "method": {"name": "RPBE", "program": "dft", "in_general": "The crystal is relaxed with density functional theory in a plane-wave PAW code, using RPBE, a GGA functional, with spin. DFT starts from a learned potential's guess (PET-MAD or PET-OMat) where that lies near the starting structure, and from the starting structure too where the guess goes far. A few collinear magnetic orders are tried wherever a moment survives, and the relaxation keeps the starting symmetry unless such an order lowers it. All this is at 0 K, for perfectly ordered crystals, without zero-point energy, spin–orbit coupling, a Hubbard U or long-range dispersion forces."}, "structure": {"cell": {"a": 3.092, "c": 17.839}, "sites": [["Ti", "2a", 0, 0, 0], ["Ti", "4f", "1/3", "2/3", 0.1346], ["Si", "2b", 0, 0, 0.25], ["C", "4f", "1/3", "2/3", 0.5723]], "relaxed_in": "RPBE", "starting_structure": "a measured one from the Crystallography Open Database", "before_relaxation": {"space_group": "P6_3/mmc", "cell": {"a": 3.058, "c": 17.623}, "sites": [["Ti", "2a", 0, 0, 0], ["Ti", "4f", "1/3", "2/3", 0.1355], ["Si", "2b", 0, 0, 0.25], ["C", "4f", "1/3", "2/3", 0.5722]]}}, "values": {"volume_Å3_per_atom": 12.31, "density_g_per_cm3": 4.4, "formation_energy_eV_per_atom": -0.793, "band_gap_eV": 0.0, "magnetic_order": "none"}, "measured": ["Measured at an unlisted temperature: a = 3.058 Å and c = 17.623 Å (Kisi et al., Journal of Physics and Chemistry of Solids, 1998; COD 9009647). The relaxed volume is 3.5% larger. In the measured cell, the relaxed fractional coordinates put every atom within 0.02 Å of its measured place."], "notes_on_the_results": {"notes": ["Relaxed Ti₃SiC₂: space group P6_3/mmc, 12 atoms in the primitive cell, 12.31 Å³ per atom, 4.40 g/cm³", "Neighbours: Ti1 has 6 C at 2.20 Å and 12 Ti (6 at 2.99 and 6 at 3.09 Å) [TiC₆ octahedron]. Ti2 has 3 C at 2.10 Å, 3 Si at 2.72 Å and 9 Ti (3 at 2.99 and 6 at 3.09 Å). Si has 6 Ti at 2.72 Å. C has 6 Ti (3 at 2.10 and 3 at 2.20 Å) [CTi₆ octahedron, angles 88 to 95°]. The shortest Si–Si distance is 3.09 Å.", "Formation energy: −0.793 eV per atom, from hcp Ti (space group P6_3/mmc), Si (space group Fd-3m) and graphite (space group P6_3/mmc).", "Magnetism: no moments. No lower state came from starting with parallel spins.", "Band gap (RPBE): none, so it is a metal. The density of states at the Fermi level, averaged over about 0.1 eV, is 0.37 per eV per atom."]}, "run_times": {"this_calculation": ["RPBE single point, 5 runs (12 atoms): from 4 s (242 k-points, light settings) to 19 s (242 k-points, spin-polarised, light settings) on 4 vCPUs, summing to 50 s.", "RPBE relaxation (12 atoms, 432 k-points, 6 steps): 25 s on 4 vCPUs (AMD EPYC).", "RPBE single point with band energies (12 atoms, 507 k-points, bands at 153 k-points): 12 s on 4 vCPUs (AMD EPYC).", "Together these used 5.8 vCPU-minutes."]}}